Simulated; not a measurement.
{"series": "Capture at the (+6/+5) level of defects on a site of O in α-Al₂O₃", "what_changes": "the atom that is put in", "about": "These values are gathered from the members' own records, and the series may have further members that aren't given here. A pair of members is compared in the methods that have both. The methods disagree on it if two put it in opposite orders, each by more than any stated margin, and it's otherwise too close to tell if one is within that margin. Signs are counted likewise. A percentage is null where the mean size is within the margin. Agreement between methods doesn't show that they're right.", "quantities": [{"quantity": "the level above the valence band, in eV", "methods_and_checks": ["DFT, in supercells of 120 to 224 sites, with the screened hybrid HSE06, r²SCAN with 1/ε∞ of exact exchange (DD-r²SCAN), the middle-range hybrid HISS and plain r²SCAN. Each has its own band edges and its own curves, along the line between the two charges' minima. A small v is a vacancy. HSE06's levels passed their lab check, missing 55 measured ones, mostly in Si, Ge and GaN, by 0.13 eV on average (10% of the gap), while HISS's and r²SCAN's failed it. HSE06's differences within a host missed by 0.14 eV, nearly their own mean size, its only three in oxides were about 0.4 eV too shallow, and no gate oxide or silicon nitride was checked."], "members": [{"member": "Se_O", "note": "Its own record has further notes. In Se_O(+6), Se has left its site. In Se_O(+5), Se has left its site. It's outside the gap in r²SCAN.", "DD-r²SCAN": 1.0, "HISS": 0.64, "r²SCAN": -0.7}, {"member": "Te_O", "note": "Its own record has further notes. In Te_O(+6), Te has left its site. In Te_O(+5), Te has left its site. The search for starts, in HSE06 or r²SCAN, met a state well under its own lowest Te_O(+6), at this charge or another, in which the host had rearranged further or another defect had formed. That state wasn't taken as a start.", "HSE06": 1.39, "DD-r²SCAN": 2.32, "HISS": 1.99, "r²SCAN": 0.57}]}, {"quantity": "the mean of the two charges' relaxation energies, in eV", "methods_and_checks": ["DFT, in supercells of 120 to 224 sites, with the screened hybrid HSE06, r²SCAN with 1/ε∞ of exact exchange (DD-r²SCAN), the middle-range hybrid HISS and plain r²SCAN. Each has its own band edges and its own curves, along the line between the two charges' minima. A small v is a vacancy. These missed their lab check: 20 in HSE06, mostly in GaN, were too large by 0.17 eV on average (53% of their mean), as an offset and not a factor, though changes within a host were good to 28%."], "members": [{"member": "Se_O", "note": "Its own record has further notes. In Se_O(+6), Se has left its site. In Se_O(+5), Se has left its site.", "HSE06": 1.88, "DD-r²SCAN": 2.3, "HISS": 2.32, "r²SCAN": 1.25}, {"member": "Te_O", "note": "Its own record has further notes. In Te_O(+6), Te has left its site. In Te_O(+5), Te has left its site.", "HSE06": 1.78, "DD-r²SCAN": 2.06, "HISS": 2.06, "r²SCAN": 1.6}], "agreement": {"margin": 0.03, "all methods": {"on_each_member's_sign": {"agree": 2, "disagree": 0}, "on_each_pair's_order": {"agree": 0, "disagree": 1}}, "DD-r²SCAN against HSE06": {"on_each_member's_sign": {"agree": 2, "disagree": 0}, "on_each_pair's_order": {"agree": 1, "disagree": 0}, "mean_difference": 0.35, "mean_absolute_difference_as_percent_of_the_mean_size": 19.1, "mean_absolute_difference_in_changes_between_members_as_percent_of_their_mean_size": 140.0}, "HISS against HSE06": {"on_each_member's_sign": {"agree": 2, "disagree": 0}, "on_each_pair's_order": {"agree": 1, "disagree": 0}, "mean_difference": 0.36, "mean_absolute_difference_as_percent_of_the_mean_size": 19.7, "mean_absolute_difference_in_changes_between_members_as_percent_of_their_mean_size": 160.0}, "r²SCAN against HSE06": {"on_each_member's_sign": {"agree": 2, "disagree": 0}, "on_each_pair's_order": {"agree": 0, "disagree": 1}, "mean_difference": -0.405, "mean_absolute_difference_as_percent_of_the_mean_size": 22.1, "mean_absolute_difference_in_changes_between_members_as_percent_of_their_mean_size": 450.0}}}, {"quantity": "the classical barrier to capturing a hole, in eV, where the level is in the gap and the curves give one under 2.5", "methods_and_checks": ["DFT, in supercells of 120 to 224 sites, with the screened hybrid HSE06, r²SCAN with 1/ε∞ of exact exchange (DD-r²SCAN), the middle-range hybrid HISS and plain r²SCAN. Each has its own band edges and its own curves, along the line between the two charges' minima. A small v is a vacancy. These missed their lab check: half of 16 in HSE06 were 0.12 to 2.3 eV where the measured activation energy is under 0.09, so a high one doesn't show that the real capture is slow."], "members": [{"member": "Se_O", "note": "Its own record has further notes. In Se_O(+6), Se has left its site. In Se_O(+5), Se has left its site."}, {"member": "Te_O", "note": "Its own record has further notes. In Te_O(+6), Te has left its site. In Te_O(+5), Te has left its site.", "HSE06": 0.0, "HISS": 0.02}]}]}